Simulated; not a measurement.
{"film": "densified amorphous SiO₂", "gas": "HF", "method": "Plane-wave PAW DFT in VASP 6.6.1, at Γ, in fixed periodic cells with one neutral molecule or atom of the gas. The learned potential PET-MAD-S 1.6, with D3, proposed the sites and paths, and chose the optimiser's steps. Any structure here was then relaxed on r²SCAN+rVV10's own forces, with a cutoff of 400 eV and VASP's standard PAW datasets for most non-metals. Those settings also gave the vibrations, and leave multiple bonds such as N₂'s about 1% too long. Energies are single points at those structures, with more accurate datasets and a cutoff of 600 eV, in r²SCAN+rVV10, rev-vdW-DF2, PBE0-D3(BJ) and r²SCAN. The last lacks long-range dispersion, and any of them may prefer another site or path than the first's. Spin is assumed to be absent. Energies have no zero-point or thermal term, unless they say so.", "cells": "The film is modelled by 5 periodic cells, with no surface, which were chosen from 12 for a low energy and a wide gap. Each was built from chosen groups, with no dangling bond, by Wooten, Winer and Weaire's bond switching on our own rough springs, at a chosen 2.7 g/cm³, so its chemistry is assumed, and a deposited film has more defects. The learned potential PET-MAD-S 1.6 then relaxed each, with or without a brief anneal, and kept whichever of 40 or more local disturbances lowered it, and r²SCAN+rVV10 relaxed it to zero stress. This case tried 5 of them, with their atoms relaxed again in VASP.", "check_against_measurements": "This case has no verdict of its own. r²SCAN+rVV10's medians, with zero-point energy, were compared with measurements by marks that were set beforehand. For He, Ne, H₂, O₂, Ar and N₂ in plain, melt-quenched amorphous SiO₂ they're 0.07 eV from silica glass's heats of solution on average, and five bind too strongly. That passes the mark of 0.1 eV, but is 64% of their mean size, so it shows little more than that they're small. SiO₂ of ordinary density that was built by bond switching does the same.", "known_errors": "These are in r²SCAN+rVV10, with percentages of the values' mean size. A case's cells scatter by 0.12 eV (33%) on average, as a standard deviation, so a median of five is itself rough. In cells of 22 films, nearly all of light elements, eight k-points, relaxing at the final settings, or single points in a second code (our DFT code) each moved the value by at most 0.006 eV (under 2%) on average, as did eight copies of the cell with one molecule, in the learned potential. A harder search from another seed found a site more than 0.05 eV lower in 1 of 30 cells, by 0.38 eV (57% of that one).", "film_alone": {"atoms_in_a_cell": {"Si": 40, "O": 80}, "density_g_per_cm3": 2.55, "median_gap_at_Γ_eV": {"r²SCAN+rVV10": 6.13, "rev-vdW-DF2": 5.42, "PBE0-D3(BJ)": 8.2, "r²SCAN": 6.24}}, "definitions": "A cell's energy of solution is that of moving one molecule or atom from the vacuum to the lowest site found in that cell, and is negative where it binds. The gas has to stay whole, with no new covalent bond, though it may bind to a metal's ion, and H₂O, NH₃, HF and H₂ to any cation. The potential relaxed it from dozens of starts in each cell, and r²SCAN+rVV10 from the lowest few of those. A real film also has rare sites that cells so small lack, which could hold the first of a gas more tightly. The gas's vibrations are harmonic, with the film held. One whose force constant is negative or under 0.05 eV/Å² is listed as soft, and is raised to that wherever it's used. The film's strain energy is that of its atoms as they stand, with the gas taken away, minus the relaxed film's. Two of the film's atoms count as bonded up to 0.33 Å beyond their covalent radii's sum, but not a metal to a metal, Si or Ge, nor two cations that only share an edge. A bond is listed as broken or made only if their distance also changes by more than 0.5 Å.", "cells_with_a_value": 5, "free_gas_in_r²SCAN+rVV10": {"bonds_Å": [0.929], "wavenumbers_per_cm": [4100]}, "median_energy_of_solution_eV": {"r²SCAN+rVV10": -0.49, "rev-vdW-DF2": -0.35, "PBE0-D3(BJ)": -0.32, "r²SCAN": -0.31}, "methods_with_dispersion_agree": {"on_the_sign": true, "spread_eV": 0.17, "as_a_percent_of_r²SCAN+rVV10's": 35}, "r²SCAN+rVV10's_median_with_the_gas's_zero-point_energy_eV": -0.41, "by_cell": {"cell 1": {"energy_above_the_free_gas_eV": {"r²SCAN+rVV10": -0.49, "rev-vdW-DF2": -0.32, "PBE0-D3(BJ)": -0.29, "r²SCAN": -0.3}, "r²SCAN+rVV10": {"zero-point_energy_above_the_free_gas's_eV": 0.09, "gas's_wavenumbers_per_cm": [140, 160, 220, 660, 930, 3380], "gas's_bonds_Å": [0.96], "nearest_contacts_Å": "H···O 1.63, H···Si 2.48, H···O 2.51, H···O 2.52, H···O 2.70, H···O 2.74", "gas's_Bader_charge": -0.05, "from_its_centre_to_the_untouched_film's_nearest_atom_Å": 2.53, "film's_largest_move_Å": "O 0.09", "film's_strain_energy_eV": 0.09, "film's_bonds_changed": "none", "gas's_atoms_from_its_centre_Å": "F -0.03 0.00 -0.04; H 0.57 -0.09 0.71", "film's_atoms_within_4_Å_of_that_centre": "O 1.17 0.04 2.22; O 2.49 1.02 -0.82; O -1.89 -1.58 -1.43; O 0.48 -2.53 1.30; O 0.62 -2.51 -1.32; O -0.08 2.37 1.73; O 0.57 2.82 -0.66; O 2.59 -1.42 0.03; O -2.88 -0.31 0.78; Si 1.49 -2.62 0.03; Si 0.11 1.18 2.79; Si -0.68 2.96 0.34; O -2.10 2.27 -0.06; Si 1.70 2.16 -1.60; O -1.34 0.52 2.88; Si -2.78 -1.67 -0.09; Si -0.68 -2.27 -2.25; Si 3.25 -0.38 -1.04; O 1.04 1.47 -2.92; O -2.15 -2.78 0.88; Si -2.82 0.14 2.34; O -0.36 -1.32 -3.50; Si -0.89 -3.31 1.71; Si 2.70 -0.31 2.74; O -1.17 2.76 -2.64"}}, "cell 2": {"energy_above_the_free_gas_eV": {"r²SCAN+rVV10": -0.53, "rev-vdW-DF2": -0.45, "PBE0-D3(BJ)": -0.41, "r²SCAN": -0.37}, "r²SCAN+rVV10": {"zero-point_energy_above_the_free_gas's_eV": 0.07, "gas's_wavenumbers_per_cm": [80, 100, 150, 560, 660, 3670], "gas's_bonds_Å": [0.947], "nearest_contacts_Å": "H···O 1.80, H···O 2.69, H···Si 2.83, H···Si 2.89, H···O 2.89, H···O 2.89", "gas's_Bader_charge": -0.03, "from_its_centre_to_the_untouched_film's_nearest_atom_Å": 2.82, "film's_largest_move_Å": "O 0.17", "film's_strain_energy_eV": 0.06, "film's_bonds_changed": "none", "gas's_atoms_from_its_centre_Å": "F 0.00 -0.05 -0.01; H -0.05 0.89 0.10", "film's_atoms_within_4_Å_of_that_centre": "O -0.02 2.67 0.39; O 1.97 0.36 2.20; O 1.91 -0.88 -2.22; O 2.45 1.89 0.14; O 0.88 1.55 -2.56; O -0.81 -2.97 -1.16; Si 3.06 0.71 1.04; O 3.33 -0.52 0.04; O -2.04 1.89 1.94; O -1.00 -1.01 -3.09; O -0.14 -1.10 3.23; Si 2.85 -1.58 -1.08; Si 1.49 -0.92 3.05; O -1.76 1.47 -2.69; O 2.15 -2.81 -0.32; Si 1.56 3.21 0.30; Si -1.22 3.19 1.40; Si 1.96 0.48 -3.10; O 2.09 -2.22 2.27; Si -0.46 2.29 -3.10; Si -1.01 -2.60 -2.74; O -3.88 -0.62 0.21; Si -2.21 0.05 -3.32"}}, "cell 3": {"energy_above_the_free_gas_eV": {"r²SCAN+rVV10": -0.48, "rev-vdW-DF2": -0.35, "PBE0-D3(BJ)": -0.32, "r²SCAN": -0.31}, "r²SCAN+rVV10": {"zero-point_energy_above_the_free_gas's_eV": 0.07, "gas's_wavenumbers_per_cm": [70, 140, 190, 480, 570, 3750], "gas's_bonds_Å": [0.945], "nearest_contacts_Å": "H···O 1.85, H···O 2.33, H···Si 2.70, F···O 2.89, F···O 2.90, H···O 3.01", "gas's_Bader_charge": -0.03, "from_its_centre_to_the_untouched_film's_nearest_atom_Å": 2.6, "film's_largest_move_Å": "O 0.08", "film's_strain_energy_eV": 0.05, "film's_bonds_changed": "none", "gas's_atoms_from_its_centre_Å": "F -0.03 0.02 -0.03; H 0.64 -0.36 0.51", "film's_atoms_within_4_Å_of_that_centre": "O 0.79 -1.56 1.91; O 2.79 0.45 0.09; O 1.55 1.31 -2.09; O -1.07 1.51 -2.27; Si -0.81 -1.80 2.26; O -1.49 -2.45 0.96; O -1.54 -2.04 -1.65; Si 0.26 0.90 -2.94; O 0.20 -0.71 -3.03; O -1.72 -0.51 2.68; O -1.34 2.94 -0.01; Si 2.97 0.91 -1.47; Si -2.36 -2.57 -0.38; O 2.04 1.48 2.44; Si -0.45 -2.17 -2.81; O 2.56 -2.31 -1.11; Si -1.69 2.83 -1.58; Si 3.27 1.25 1.42; O -0.12 3.05 2.36"}}, "cell 4": {"energy_above_the_free_gas_eV": {"r²SCAN+rVV10": -0.46, "rev-vdW-DF2": -0.31, "PBE0-D3(BJ)": -0.3, "r²SCAN": -0.29}, "r²SCAN+rVV10": {"zero-point_energy_above_the_free_gas's_eV": 0.09, "gas's_wavenumbers_per_cm": [120, 180, 250, 690, 930, 3320], "gas's_bonds_Å": [0.963], "nearest_contacts_Å": "H···O 1.57, H···O 2.56, H···O 2.59, H···Si 2.61, F···Si 2.69, F···O 2.71", "gas's_Bader_charge": -0.04, "from_its_centre_to_the_untouched_film's_nearest_atom_Å": 2.47, "film's_largest_move_Å": "O 0.13", "film's_strain_energy_eV": 0.12, "film's_bonds_changed": "none", "gas's_atoms_from_its_centre_Å": "F 0.04 0.01 -0.01; H -0.83 -0.26 0.27", "film's_atoms_within_4_Å_of_that_centre": "O -2.34 -0.63 0.51; Si 1.18 -2.15 1.10; O 0.26 -1.46 2.25; O 2.39 -1.24 0.54; O 0.29 -2.76 -0.11; O 0.29 2.59 -1.08; O -2.17 1.93 0.00; O 0.83 0.60 -2.73; O -1.22 -1.23 -2.44; Si -1.31 2.50 -1.26; Si -0.71 0.20 -3.06; Si 1.37 2.04 -2.15; O -1.59 1.45 -2.49; Si -3.24 0.73 0.14; O 1.72 -2.09 -2.15; Si -2.95 -2.17 0.42; O 2.79 2.02 -1.42; O 1.80 1.69 2.80; Si 1.07 -3.35 -1.41; Si 3.74 -0.62 1.18"}}, "cell 5": {"energy_above_the_free_gas_eV": {"r²SCAN+rVV10": -0.53, "rev-vdW-DF2": -0.41, "PBE0-D3(BJ)": -0.4, "r²SCAN": -0.36}, "r²SCAN+rVV10": {"zero-point_energy_above_the_free_gas's_eV": 0.08, "gas's_wavenumbers_per_cm": [90, 100, 200, 640, 810, 3500], "gas's_bonds_Å": [0.954], "nearest_contacts_Å": "H···O 1.66, H···Si 2.67, H···Si 2.74, H···O 2.77, F···O 2.88, F···O 2.92", "gas's_Bader_charge": -0.04, "from_its_centre_to_the_untouched_film's_nearest_atom_Å": 2.58, "film's_largest_move_Å": "O 0.05", "film's_strain_energy_eV": 0.07, "film's_bonds_changed": "none", "gas's_atoms_from_its_centre_Å": "F 0.01 0.01 -0.04; H -0.25 -0.27 0.83", "film's_atoms_within_4_Å_of_that_centre": "O -0.57 -0.56 2.43; O 1.36 1.83 -1.84; O 0.01 -2.39 -1.69; O 2.99 0.36 -0.09; Si 2.41 1.78 -0.62; O -1.87 2.47 0.00; O 1.82 2.57 0.65; O -2.84 0.45 1.51; O -3.04 0.45 -1.06; Si -3.06 1.41 0.22; O 1.23 1.27 2.88; Si 0.83 -0.24 3.27; O 1.10 -3.15 0.88; O -2.50 -2.17 -0.98; Si 1.02 -3.25 -0.77; Si -2.20 -0.37 2.75; O -1.78 -0.90 -3.00; Si -2.95 -0.90 -1.89; O -0.99 2.27 -2.85; Si -0.71 -2.13 -3.12; Si 0.56 2.15 -3.20; O 2.13 -1.21 3.04; O 2.48 -2.75 -1.28; Si 1.85 2.63 2.25"}}}, "run_times": ["r²SCAN+rVV10 relaxation and vibrations of the free gas, in VASP (2 atoms): 341 s on 16 vCPUs (Intel Xeon).", "single points in r²SCAN+rVV10, then rev-vdW-DF2, then r²SCAN, then PBE0-D3(BJ), in VASP, 16 runs (2 to 122 atoms): 238 to 1,996 s each on 16 vCPUs (AMD EPYC, Intel Xeon).", "r²SCAN+rVV10 relaxation of the film alone, in VASP, 10 runs (120 atoms): 204 to 891 s each on 16 vCPUs (AMD EPYC, Intel Xeon).", "the search for sites and paths with the learned potential PET-MAD-S 1.6, 5 runs (122 atoms): 4,424 to 10,651 s each on 16 vCPUs (AMD EPYC).", "r²SCAN+rVV10 relaxation of the gas at a site, in VASP, 20 runs (122 atoms): 212 to 711 s each on 16 vCPUs (AMD EPYC, Intel Xeon).", "r²SCAN+rVV10 search for the saddle at a top, in VASP, 42 runs (122 atoms): 341 to 2,843 s each on 16 vCPUs (AMD EPYC, Intel Xeon).", "r²SCAN+rVV10 relaxations from both sides of the highest top, in VASP, 5 runs (122 atoms): 1,639 to 3,390 s each on 16 vCPUs (AMD EPYC, Intel Xeon).", "single points in r²SCAN+rVV10, in VASP, 10 runs (120 atoms): 224 to 348 s each on 16 vCPUs (AMD EPYC, Intel Xeon).", "r²SCAN+rVV10 vibrations of the gas in the held film, in VASP, 10 runs (122 atoms): 574 to 966 s each on 16 vCPUs (AMD EPYC, Intel Xeon)."]}